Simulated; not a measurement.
{"material": "amorphous SiO₂/largely crystalline HfO₂ with an oxide layer of Ce, at 10.9×10¹⁴ cations/cm²", "family": "thinner and thicker dipole layers between amorphous silica and largely crystalline hafnia", "design": {"dopant": "Ce", "codopant": null, "share": 50, "cations": 12}, "added_cations_1e14_per_cm2": {"Ce": 10.88}, "method": "Learned potentials made this structure. NEP89 quenched the two films, and PET-MAD relaxed them, and then, with every mass set to 25 u, melted the middle of the stack at 5000 K, held it at 3200 K for 4.5 ps, cooled it to 1400 K in 9 ps and then to 100 K, and relaxed it. r²SCAN at 500 eV (PAW, Γ point, dipole correction) then relaxed it for up to 12 steps, towards 0.12 eV/Å. Atoms tagged 0 stayed where the potentials put them, and those tagged 2 moved as one body. The undoped stacks' and crystalline oxides' values were calculated beforehand in the DFT code, with the same PAW files. A threshold shift is the vacuum step of a blank, which is the same stack with a layer of HfO₂, less this stack's. The blank's layer has as many cations as this one. What HSE06 adds to the blank is taken from a blank with eight. No cell was tested for whether bonds still join the silica to the hafnia.", "check_against_measurements": "At this dose the method failed its check. With La, Al and Y, mean shifts from the blank were 0.37 V off, where predicting no shift gives 0.29, though the three came out in the measured order. From the stack with no layer, which wasn't the check's zero, they were 0.20 V off. The measured values were interpolated or scaled from other doses, and the other elements and quantities are unchecked at this one. No measured shift was compared for Ce.", "limits": "There is no silicon channel, gate metal or fixed charge, and the layer was put at the interface by hand. The potentials have no explicit long-range electrostatics. PET-MAD's energies favour large dipoles more than r²SCAN's do, so it probably exaggerates differences between layers. The slab's free faces can set its gap. The melt's height is fixed by an assumed volume for each oxide, which the added thickness mostly repeats.", "note": "This is one small glass. Its step scatters from glass to glass by 0.6 to 1.2 V, depending on the layer, so only the mean of many is a prediction. A state's shares are as the DFT code divides it among the atoms, and another division would give other shares.", "zero_of_the_shifts": "The blank only adds HfO₂ to HfO₂, which should shift nothing, yet its vacuum step lies 0.41 ± 0.05 V from that of the stack with no layer, for an unknown cause. So the zero of these shifts is unsure by about that much, and those from the blank were mostly more negative than the measured ones.", "threshold_shift_of_all_cells_V": {"mean": -0.742, "standard_error": 0.063, "cells": 125, "mean_from_the_stack_with_no_layer": -0.341}, "r2SCAN": {"vacuum_step_hafnia_less_silica_eV": 0.556, "slab_gap_eV": 0.298, "highest_filled_state_shares": {"O": 0.95, "Si": 0.0, "Hf": 0.05, "Ce": 0.0}, "lowest_empty_state_shares": {"O": 0.03, "Si": 0.0, "Hf": 0.0, "Ce": 0.97}, "threshold_shift_V": -1.699, "largest_force_left_eV_per_angstrom": 0.266, "dopants": {"Ce": {"effective_coordination_number": 4.86, "oxygen_bond_angstrom": 2.217, "share_of_its_oxygens_on_Si": 0.44, "share_of_its_oxygens_on_Hf": 0.4}}, "Si_O_Si_bridges": 38, "oxygens_on_one_Si": 20, "O_O_bonds": 0}, "structure_from_the_learned_potentials": {"cell_angstrom": [10.5, 10.5, 31.0], "elements": "O O O O O O Si O Si Si Si O O O O O Si Si Si O O O O O O Si Si Si O O O Si O O O O Si O O O O Si O O O O Si Si O O Si Si O O Si O O O O O Si Si Si Si O O O Si O O O Si O O Hf O O Hf O Hf O O O Hf O Hf O O O O Hf O Hf Hf Hf Hf O O O O O O Hf O O O Hf O Hf O O O O Hf O O Hf Hf O O O Hf O O Hf O Hf O O O Hf Hf O O O Hf Hf O O O O Hf O O O O O Ce Ce Ce O O O O O O Ce O Ce O Ce Ce Ce O Ce O Ce O O O O O O O O Ce O O O Ce", "tags": "101110011011010001010010011000100001011110010000100011110011111001010101211122122221221112212111211211222111121122221212211221122111221221112221111111111111111111111111111111111111", "positions_angstrom": [[8.085, 2.69, 9.724], [5.072, 6.774, 6.432], [5.726, 6.554, 10.049], [7.543, 4.827, 11.1], [2.802, 0.452, 17.513], [7.881, 7.636, 6.095], [1.552, 8.604, 6.438], [10.012, 5.271, 18.489], [4.396, 5.536, 9.749], [4.148, 9.952, 6.27], [6.998, 10.214, 11.384], [8.407, 7.254, 20.112], [2.979, 3.093, 6.34], [1.061, 1.274, 13.627], [3.766, 5.393, 8.162], [9.77, 1.144, 8.527], [4.413, 2.364, 6.571], [5.816, 3.503, 17.555], [8.202, 1.289, 8.931], [3.546, 1.8, 12.666], [1.189, 4.68, 7.921], [5.832, 3.13, 6.263], [0.176, 8.112, 11.888], [2.469, 7.542, 7.302], [9.342, 5.638, 5.374], [10.247, 8.172, 10.345], [4.043, 0.509, 11.806], [9.357, 4.074, 5.821], [6.7, 7.83, 8.287], [0.802, 9.751, 7.301], [0.721, 6.873, 9.823], [0.252, 5.694, 8.782], [4.373, 0.968, 5.723], [9.897, 6.681, 7.782], [2.63, 5.498, 5.839], [5.033, 4.198, 10.451], [3.447, 0.871, 8.724], [5.663, 0.5, 11.876], [0.276, 9.612, 9.733], [3.273, 6.126, 10.756], [7.226, 6.639, 17.372], [7.42, 2.819, 6.543], [1.883, 1.278, 8.541], [7.363, 2.964, 17.651], [0.444, 3.66, 5.733], [4.423, 2.023, 8.159], [1.805, 4.212, 6.464], [0.62, 0.262, 8.54], [6.394, 8.722, 10.937], [3.784, 10.035, 7.863], [9.432, 7.019, 6.242], [6.34, 7.835, 6.709], [0.985, 3.053, 20.048], [9.865, 4.751, 9.764], [6.98, 7.648, 9.845], [10.388, 2.782, 15.92], [8.34, 2.939, 5.135], [7.462, 1.465, 7.476], [2.384, 4.264, 17.457], [3.669, 0.671, 10.264], [2.326, 2.32, 13.682], [8.756, 3.872, 10.595], [9.583, 6.969, 14.714], [3.541, 6.37, 6.887], [8.438, 3.956, 7.219], [7.583, 0.175, 9.909], [2.795, 9.296, 5.565], [6.072, 4.442, 11.749], [5.598, 9.187, 6.145], [2.573, 9.382, 15.11], [0.24, 7.899, 5.698], [10.394, 6.601, 17.664], [7.774, 3.115, 23.847], [5.609, 8.29, 13.841], [2.147, 6.576, 21.777], [3.634, 8.272, 22.178], [7.773, 10.116, 23.848], [3.935, 1.361, 24.344], [1.14, 8.381, 22.041], [1.269, 6.61, 25.44], [7.817, 1.363, 25.804], [10.301, 6.612, 24.046], [10.3, 3.112, 24.048], [7.556, 3.077, 21.709], [2.564, 4.861, 25.816], [1.27, 3.11, 25.44], [2.402, 7.126, 13.227], [6.241, 3.145, 12.683], [8.926, 3.042, 20.265], [7.817, 4.863, 25.803], [6.524, 3.11, 25.434], [4.389, 8.269, 18.372], [9.187, 4.861, 24.332], [2.308, 3.067, 21.722], [4.978, 4.82, 20.567], [7.531, 10.07, 21.69], [0.123, 1.361, 25.86], [1.161, 4.762, 21.956], [8.945, 8.422, 22.231], [5.377, 1.36, 25.865], [3.597, 3.177, 20.155], [0.852, 10.07, 20.196], [1.27, 10.11, 25.44], [0.123, 4.862, 25.862], [2.523, 6.614, 23.858], [8.922, 4.974, 22.036], [10.245, 4.677, 20.392], [6.421, 1.272, 21.777], [10.203, 1.318, 20.372], [10.3, 10.11, 24.049], [9.797, 8.03, 18.245], [1.123, 1.376, 21.92], [5.048, 10.111, 24.052], [6.524, 6.61, 25.433], [2.564, 1.364, 25.817], [5.376, 8.36, 25.865], [4.799, 8.332, 20.49], [9.187, 1.361, 24.332], [3.653, 1.396, 22.184], [2.522, 3.115, 23.857], [7.774, 6.615, 23.847], [7.425, 6.676, 21.754], [8.813, 10.089, 20.097], [2.565, 8.363, 25.814], [3.936, 8.36, 24.343], [6.325, 8.423, 22.017], [10.178, 8.407, 20.53], [5.377, 4.86, 25.865], [7.816, 8.362, 25.802], [5.561, 0.413, 15.061], [2.23, 10.132, 21.751], [8.843, 1.841, 16.978], [0.122, 8.36, 25.862], [5.048, 3.111, 24.052], [3.689, 4.848, 22.209], [6.524, 10.11, 25.434], [9.188, 8.361, 24.332], [0.613, 6.609, 20.387], [8.927, 1.296, 22.162], [5.943, 6.628, 20.274], [5.048, 6.61, 24.051], [3.935, 4.86, 24.344], [2.522, 10.117, 23.858], [6.417, 4.841, 22.012], [6.345, 8.775, 16.352], [5.187, 4.798, 18.366], [5.546, 5.63, 12.744], [4.157, 9.478, 16.556], [4.541, 7.554, 12.38], [9.838, 2.989, 13.964], [4.23, 7.028, 16.002], [9.55, 3.284, 11.866], [10.186, 8.488, 14.62], [5.761, 4.051, 15.954], [10.099, 5.81, 13.647], [3.356, 9.637, 12.284], [6.216, 6.522, 15.574], [3.422, 6.464, 20.158], [7.616, 8.456, 18.35], [10.282, 1.505, 18.294], [5.462, 2.382, 14.545], [7.567, 9.817, 14.819], [2.103, 2.334, 17.538], [8.63, 7.752, 10.082], [1.344, 9.353, 13.56], [1.665, 3.743, 13.19], [3.362, 6.216, 17.865], [4.837, 2.215, 17.764], [6.175, 3.175, 20.177], [8.33, 10.394, 16.771], [3.62, 10.079, 20.294], [8.12, 1.824, 14.875], [8.0, 7.292, 14.53], [6.225, 9.79, 19.876], [1.482, 6.955, 17.551], [1.269, 5.818, 12.21], [8.02, 10.161, 12.591], [9.862, 6.317, 16.15], [3.128, 2.426, 15.079], [4.924, 1.356, 20.121]]}, "structure_after_r2SCAN": {"cell_angstrom": [10.5, 10.5, 31.0], "elements": "O O O O O O Si O Si Si Si O O O O O Si Si Si O O O O O O Si Si Si O O O Si O O O O Si O O O O Si O O O O Si Si O O Si Si O O Si O O O O O Si Si Si Si O O O Si O O O Si O O Hf O O Hf O Hf O O O Hf O Hf O O O O Hf O Hf Hf Hf Hf O O O O O O Hf O O O Hf O Hf O O O O Hf O O Hf Hf O O O Hf O O Hf O Hf O O O Hf Hf O O O Hf Hf O O O O Hf O O O O O Ce Ce Ce O O O O O O Ce O Ce O Ce Ce Ce O Ce O Ce O O O O O O O O Ce O O O Ce", "tags": "101110011011010001010010011000100001011110010000100011110011111001010101211122122221221112212111211211222111121122221212211221122111221221112221111111111111111111111111111111111111", "positions_angstrom": [[8.086, 2.676, 9.739], [5.072, 6.774, 6.432], [5.785, 6.498, 10.026], [7.593, 4.766, 11.157], [3.592, 0.386, 17.674], [7.881, 7.636, 6.095], [1.552, 8.604, 6.438], [10.388, 4.858, 18.188], [4.463, 5.488, 9.738], [4.148, 9.952, 6.27], [7.08, 10.162, 11.302], [8.71, 6.862, 19.838], [2.979, 3.093, 6.34], [1.141, 1.249, 13.494], [3.766, 5.393, 8.162], [9.77, 1.144, 8.527], [4.413, 2.364, 6.571], [6.401, 3.488, 17.197], [8.202, 1.289, 8.931], [3.65, 1.747, 12.623], [1.189, 4.68, 7.921], [5.832, 3.13, 6.263], [0.259, 8.066, 11.875], [2.469, 7.542, 7.302], [9.342, 5.638, 5.374], [10.291, 8.159, 10.349], [4.162, 0.474, 11.761], [9.357, 4.074, 5.821], [6.7, 7.83, 8.287], [0.802, 9.751, 7.301], [0.767, 6.863, 9.796], [0.252, 5.694, 8.782], [4.373, 0.968, 5.723], [9.897, 6.681, 7.782], [2.63, 5.498, 5.839], [5.088, 4.149, 10.441], [3.447, 0.871, 8.724], [5.767, 0.488, 11.743], [0.299, 9.6, 9.728], [3.328, 6.078, 10.731], [7.432, 6.455, 17.135], [7.42, 2.819, 6.543], [1.883, 1.278, 8.541], [7.944, 3.076, 17.462], [0.444, 3.66, 5.733], [4.423, 2.023, 8.159], [1.805, 4.212, 6.464], [0.62, 0.262, 8.54], [6.445, 8.674, 10.897], [3.784, 10.035, 7.863], [9.432, 7.019, 6.242], [6.34, 7.835, 6.709], [1.296, 2.64, 19.747], [9.864, 4.75, 9.754], [7.034, 7.597, 9.826], [10.669, 2.658, 15.84], [8.34, 2.939, 5.135], [7.462, 1.465, 7.476], [2.755, 3.965, 17.304], [3.658, 0.65, 10.256], [2.412, 2.271, 13.596], [8.802, 3.832, 10.62], [9.786, 6.861, 14.578], [3.541, 6.37, 6.887], [8.438, 3.956, 7.219], [7.599, 0.102, 9.805], [2.795, 9.296, 5.565], [6.112, 4.348, 11.78], [5.598, 9.187, 6.145], [2.725, 9.579, 15.058], [0.24, 7.899, 5.698], [10.674, 6.226, 17.387], [8.094, 2.69, 23.565], [5.865, 8.253, 13.663], [2.464, 6.151, 21.515], [3.936, 7.813, 21.911], [8.093, 9.691, 23.566], [4.255, 0.936, 24.063], [1.449, 7.956, 21.773], [1.589, 6.185, 25.158], [8.137, 0.938, 25.523], [10.621, 6.187, 23.764], [10.62, 2.687, 23.766], [7.836, 2.647, 21.415], [2.884, 4.436, 25.534], [1.59, 2.685, 25.158], [2.529, 7.124, 13.131], [6.237, 3.063, 12.713], [9.244, 2.61, 19.984], [8.137, 4.438, 25.521], [6.844, 2.685, 25.152], [4.563, 7.936, 18.157], [9.507, 4.436, 24.05], [2.642, 2.661, 21.446], [5.292, 4.394, 20.26], [7.834, 9.649, 21.449], [0.443, 0.936, 25.578], [1.453, 4.332, 21.66], [9.255, 8.006, 21.947], [5.697, 0.935, 25.584], [3.874, 2.728, 19.779], [1.162, 9.665, 19.935], [1.59, 9.685, 25.158], [0.443, 4.437, 25.58], [2.843, 6.189, 23.576], [9.226, 4.583, 21.72], [10.543, 4.29, 20.128], [6.725, 0.844, 21.474], [10.5, 0.888, 20.177], [10.62, 9.685, 23.767], [10.16, 7.654, 18.028], [1.429, 0.981, 21.662], [5.368, 9.686, 23.771], [6.844, 6.185, 25.152], [2.884, 0.939, 25.535], [5.696, 7.935, 25.583], [5.105, 7.886, 20.257], [9.507, 0.936, 24.051], [3.973, 1.01, 21.871], [2.842, 2.69, 23.575], [8.094, 6.19, 23.565], [7.737, 6.247, 21.477], [9.121, 9.688, 19.826], [2.885, 7.938, 25.532], [4.256, 7.935, 24.061], [6.628, 8.017, 21.742], [10.502, 7.979, 20.273], [5.697, 4.436, 25.583], [8.136, 7.937, 25.52], [5.743, 0.227, 14.778], [2.524, 9.706, 21.508], [9.169, 1.66, 16.844], [0.442, 7.934, 25.58], [5.368, 2.686, 23.771], [3.993, 4.399, 21.893], [6.844, 9.684, 25.153], [9.508, 7.936, 24.05], [0.955, 6.198, 20.092], [9.234, 0.868, 21.881], [6.242, 6.202, 20.031], [5.368, 6.185, 23.769], [4.255, 4.435, 24.062], [2.842, 9.692, 23.576], [6.72, 4.394, 21.712], [6.557, 8.657, 16.223], [5.517, 4.513, 18.088], [5.6, 5.573, 12.74], [4.392, 9.31, 16.478], [4.661, 7.521, 12.337], [9.967, 2.97, 13.936], [4.429, 6.912, 15.714], [9.675, 3.198, 11.807], [10.562, 8.279, 14.64], [6.363, 4.133, 15.632], [10.255, 5.726, 13.46], [3.518, 9.584, 12.244], [6.452, 6.444, 15.324], [3.728, 6.05, 19.876], [7.975, 8.238, 18.134], [10.662, 1.115, 18.039], [5.438, 2.285, 14.664], [7.701, 9.751, 14.676], [2.199, 2.099, 17.534], [8.682, 7.704, 10.065], [1.505, 9.34, 13.53], [1.804, 3.715, 13.098], [3.611, 5.93, 17.601], [5.59, 2.096, 16.895], [6.467, 2.735, 19.85], [8.562, 10.233, 16.634], [3.948, 9.634, 20.106], [8.458, 1.67, 14.79], [8.262, 7.326, 14.319], [6.532, 9.348, 19.564], [1.724, 6.573, 17.035], [1.42, 5.789, 12.12], [8.168, 10.121, 12.441], [9.919, 6.008, 15.933], [3.163, 2.338, 15.018], [5.185, 0.914, 19.849]]}, "run_times": ["melt and quench of 2 cells with the learned potential PET-MAD, 64 runs (180 atoms): 2,544 to 5,465 s each on 4 vCPUs (AMD EPYC, Intel Xeon).", "r²SCAN relaxation, 127 runs (180 atoms): 558 to 12,392 s each on 16 vCPUs (AMD EPYC, Intel Xeon).", "HSE06 single point, 4 runs (180 atoms): 775 to 987 s each on 16 vCPUs (AMD EPYC, Intel Xeon)."]}